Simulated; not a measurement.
{"formula": "C12H9CdCl2N3", "space_group": "P-1", "property": "Bader charges", "method": {"name": "r²SCAN+rVV10, with Bader's analysis of the density", "program": "our DFT code", "known_error": "In our tests on over 100 crystals, our DFT code's and VASP's mean charges of an element differed by 0.01 e in the median, and by about 0.3 e at most, in perchlorates, where our DFT code's match a calculation with all the electrons."}, "notes": ["Sites are numbered by element in the order of the structure's list, and are given only where an element's atoms differ by 0.05 e or more.", "A Bader charge is not an oxidation state: in a salt it's usually smaller, and in an alloy it also counts how the atoms share the space.", "Our own script averages the atoms' charges, and gives any maximum of the density on a bond between two like atoms of a non-metal or metalloid to those atoms.", "The remaining notes are on the crystal's structure and ground state.", "In a crystal of molecules, the gap in r²SCAN+rVV10 was typically 35 to 45% narrower than by G₀W₀ in our tests."], "values": {"mean_charges_e": {"Cd": 1.22, "C": 0.24, "N": -1.32, "H": 0.13, "Cl": -0.67}, "charges_of_unlike_sites_e": {"C1": -0.03, "C2": -0.02, "C3": -0.03, "C4": 0.45, "C5": -0.01, "C6": 0.4, "C7": 1.09, "C8": 0.56, "C9": 0.54, "C10": -0.02, "C11": -0.01, "C12": -0.02, "H1": 0.06, "H2": 0.07, "H3": 0.06, "H4": 0.09, "H5": 0.51, "H6": 0.11, "H7": 0.1, "H8": 0.1, "H9": 0.08}, "mean_basin_volumes_Å3": {"Cd": 17.0, "C": 9.8, "N": 13.4, "H": 5.8, "Cl": 32.4}}, "structure": {"cell": {"a": 7.687, "b": 8.801, "c": 9.377, "alpha": 103.36, "beta": 100.22, "gamma": 102.17}, "sites": [["Cd", "2i", 0.2021, 0.011, 0.1543], ["C", "2i", 0.1208, 0.397, 0.6673], ["C", "2i", 0.1363, 0.3082, 0.5297], ["C", "2i", 0.1548, 0.3447, 0.7978], ["C", "2i", 0.1895, 0.1655, 0.5261], ["C", "2i", 0.2109, 0.2048, 0.7969], ["C", "2i", 0.2283, 0.1168, 0.6589], ["C", "2i", 0.2688, 0.942, 0.4663], ["C", "2i", 0.3081, 0.8015, 0.3744], ["C", "2i", 0.3266, 0.674, 0.1351], ["C", "2i", 0.3529, 0.6779, 0.4306], ["C", "2i", 0.3724, 0.5461, 0.1821], ["C", "2i", 0.3849, 0.5485, 0.3319], ["N", "2i", 0.2157, 0.0536, 0.4084], ["N", "2i", 0.2781, 0.975, 0.6166], ["N", "2i", 0.2948, 0.7983, 0.2286], ["H", "2i", 0.0806, 0.5091, 0.6762], ["H", "2i", 0.1067, 0.3452, 0.4275], ["H", "2i", 0.1342, 0.4146, 0.9018], ["H", "2i", 0.2417, 0.167, 0.8984], ["H", "2i", 0.3263, 0.9131, 0.6885], ["H", "2i", 0.3162, 0.6794, 0.0195], ["H", "2i", 0.3619, 0.6833, 0.5485], ["H", "2i", 0.3982, 0.4466, 0.104], ["H", "2i", 0.4184, 0.4486, 0.3699], ["Cl", "2i", 0.0264, 0.8172, 0.8918], ["Cl", "2i", 0.5051, 0.1847, 0.1591]], "relaxed_in": "r²SCAN+rVV10", "starting_structure": "a measured one from the Crystallography Open Database"}, "ground_state": {"method": "r²SCAN+rVV10", "program": "our DFT code", "energy_above_hull_meV_per_atom": 179, "magnetic_order": "none"}, "notes_on_the_results": {"notes": ["The remaining notes are on the crystal's structure and ground state.", "Its volume ends 5% smaller than in the measured structure from which it began. The calculation leaves out thermal and zero-point expansion."]}, "run_times": {"this_property": ["Our DFT code, r²SCAN+rVV10 single point with Bader charges (54 atoms, 80 k-points): 24 s on 16 vCPUs (AMD EPYC)."]}}